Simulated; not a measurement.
{"formula": "KLi2AcAs2", "space_group": "P-3m1", "property": "electric field gradients and quadrupole couplings", "method": {"name": "r²SCAN+rVV10", "program": "dft", "known_error": "In our tests on 74 crystals, 83 quadrupole couplings of various elements lay typically 10% from the measured ones, and within 25% four times in five, though small ones can be far off."}, "notes": ["The gradients are for atoms at rest. Vzz is the tensor's principal value of largest size. A coupling is the size of eQVzz/h, for the isotope's tabulated quadrupole moment Q (Stone, IAEA, INDC(NDS)-0833, 2021).", "We haven't compared a gradient at Ac with measurement, so the known error doesn't cover it.", "The values leave out spin–orbit coupling.", "The remaining notes are on the crystal's structure and ground state.", "The gap in r²SCAN+rVV10 is typically 20 to 30% too narrow, by our tests."], "structure": {"cell": {"a": 4.513, "c": 8.67}, "sites": [["K", "1a", 0, 0, 0], ["Li", "2d", "1/3", "2/3", 0.2358], ["Ac", "1b", 0, 0, 0.5], ["As", "2d", "1/3", "2/3", 0.7208]], "relaxed_in": "r²SCAN+rVV10", "starting_structure": "a calculated one from the Alexandria database"}, "values": {"sites": {"K": {"Vzz_1e21_V_per_m2": -1.48, "asymmetry": 0.0, "isotope": "39K", "quadrupole_coupling_size_MHz": 2.16, "highest_NQR_line_MHz": 1.08}, "Li": {"Vzz_1e21_V_per_m2": 0.31, "asymmetry": 0.0, "isotope": "7Li", "quadrupole_coupling_size_MHz": 0.297, "highest_NQR_line_MHz": 0.148}, "Ac": {"Vzz_1e21_V_per_m2": -0.17, "asymmetry": 0.0}, "As": {"Vzz_1e21_V_per_m2": 2.63, "asymmetry": 0.0, "Vzz_axis": "along c", "isotope": "75As", "quadrupole_coupling_size_MHz": 19.8, "highest_NQR_line_MHz": 9.9}}}, "ground_state": {"method": "r²SCAN+rVV10", "program": "dft", "energy_above_hull_meV_per_atom": 0, "magnetic_order": "none"}, "notes_on_the_results": {"notes": ["By Löwdin's projections, As's p orbital along the axis of Vzz holds 1.46 electrons, and the two across it 1.46 each on average. These counts move charge from anions to cations, so they compare only between sites with like neighbours, and to about 0.03 electron. In our tests an imbalance of under 0.2 electron followed the gradient poorly."]}, "run_times": {"this_property": ["r²SCAN+rVV10 single point with electric field gradients (6 atoms, 320 k-points): 24 s on 4 vCPUs (Intel Xeon).", "r²SCAN+rVV10 single point (6 atoms, 320 k-points): 31 s on 4 vCPUs (Intel Xeon).", "Together these used 3.7 vCPU-minutes."]}}